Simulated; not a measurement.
{"material": "amorphous SiO₂/largely crystalline HfO₂ with an oxide layer of 75% Nb and 25% Ba", "family": "dipole layers between amorphous silica and largely crystalline hafnia", "design": {"dopant": "Nb", "codopant": "Ba", "share": 25}, "added_cations_1e14_per_cm2": {"Ba": 1.81, "Nb": 5.44}, "method": "Learned potentials made this structure. NEP89 quenched the two films, and PET-MAD relaxed them, and then, with every mass set to 25 u, melted the middle of the stack at 5000 K, held it at 3200 K for 4.5 ps, cooled it to 1400 K in 9 ps and then to 100 K, and relaxed it. r²SCAN at 500 eV (PAW, Γ point, dipole correction) then relaxed it for up to 12 steps, towards 0.12 eV/Å. Atoms tagged 0 stayed where the potentials put them, and those tagged 2 moved as one body. The undoped stacks' and crystalline oxides' values were calculated beforehand in the DFT code, with the same PAW files. A threshold shift is the vacuum step of a blank, which is the same stack with a layer of HfO₂, less this stack's.", "check_against_measurements": "This method missed its check: for six elements, differences between mean shifts were 0.32 V off, where 0.25 was allowed and predicting no change gives 0.44. That supports a large change's direction, and not its size. The other quantities are unchecked. No measured shift was compared for Ba. No measured shift was compared for Nb.", "limits": "There is no silicon channel, gate metal or fixed charge, and the layer was put at the interface by hand. The potentials have no explicit long-range electrostatics. PET-MAD's energies favour large dipoles more than r²SCAN's do, so it probably exaggerates differences between layers. The slab's free faces can set its gap. The melt's height is fixed by an assumed volume for each oxide, which the added thickness mostly repeats.", "note": "This is one small glass. Its step scatters from glass to glass by 0.6 to 1.2 V, depending on the layer, so only the mean of many is a prediction. A state's shares are as the DFT code divides it among the atoms, and another division would give other shares.", "zero_of_the_shifts": "The blank only adds HfO₂ to HfO₂, which should shift nothing, yet its vacuum step lies 0.26 ± 0.05 V from that of the stack with no layer, for an unknown cause. So the zero of these shifts is unsure by about that much, and those from the blank were mostly more negative than the measured ones.", "threshold_shift_of_all_cells_V": {"mean": -0.672, "standard_error": 0.066, "cells": 127, "mean_from_the_stack_with_no_layer": -0.406}, "r2SCAN": {"vacuum_step_hafnia_less_silica_eV": -1.027, "slab_gap_eV": 3.57, "highest_filled_state_shares": {"O": 0.95, "Si": 0.01, "Hf": 0.02, "Ba": 0.0, "Nb": 0.02}, "lowest_empty_state_shares": {"O": 0.35, "Si": 0.01, "Hf": 0.01, "Ba": 0.02, "Nb": 0.61}, "threshold_shift_V": -0.395, "largest_force_left_eV_per_angstrom": 0.117, "dopants": {"Ba": {"effective_coordination_number": 6.67, "oxygen_bond_angstrom": 2.773, "share_of_its_oxygens_on_Si": 0.69, "share_of_its_oxygens_on_Hf": 0.23}, "Nb": {"effective_coordination_number": 4.39, "oxygen_bond_angstrom": 1.907, "share_of_its_oxygens_on_Si": 0.33, "share_of_its_oxygens_on_Hf": 0.56}}, "Si_O_Si_bridges": 42, "oxygens_on_one_Si": 13, "O_O_bonds": 0}, "structure_from_the_learned_potentials": {"cell_angstrom": [10.5, 10.5, 30.0], "elements": "O O Si O O O O O O Si Si O Si Si Si O O O Si O O O Si O O O Si Si O O Si O O O Si O Si O O Si O O O O O Si O Si O Si Si O O Si Si Si O O O O O Si O O O O Si Si O O O O Hf Hf O Hf O O Hf O Hf O O Hf Hf O Hf O Hf O O O O O O Hf O O O O O Hf O Hf O O Hf Hf O O Hf O O O O O O O O O Hf O O O O Hf O O Hf Hf Hf O O Hf O Hf Hf O O O O O Hf O O O Ba Nb O Nb O Nb O O Nb O O O O O Ba Nb O O O Nb O O O", "tags": "1000010001111101010001000001111010010001110111011001110010010001001010101112121211112221212222111111221111212121222121221211221211112222222211221111111111111111111111111", "positions_angstrom": [[5.221, 4.647, 10.247], [2.27, 1.735, 8.507], [4.449, 5.534, 6.31], [8.019, 7.15, 5.317], [8.524, 3.012, 6.542], [10.412, 5.299, 10.585], [5.318, 6.712, 5.569], [0.569, 9.319, 8.757], [6.514, 10.289, 7.807], [3.015, 0.796, 9.624], [4.085, 5.346, 11.175], [5.818, 8.493, 9.805], [1.484, 2.042, 11.773], [3.681, 8.82, 15.733], [6.81, 8.898, 8.625], [0.596, 1.414, 12.97], [5.598, 1.404, 5.944], [8.336, 9.026, 9.269], [6.651, 0.181, 6.209], [6.735, 7.722, 7.515], [9.37, 0.597, 7.961], [3.611, 8.294, 14.127], [8.494, 4.187, 7.654], [1.124, 5.967, 8.433], [9.398, 8.479, 7.008], [2.342, 7.92, 7.286], [1.857, 1.486, 6.919], [9.768, 3.772, 10.313], [4.488, 1.143, 10.253], [4.174, 4.812, 12.674], [0.152, 10.47, 13.498], [7.057, 4.287, 8.354], [4.293, 7.0, 11.45], [2.818, 5.676, 6.216], [5.484, 4.293, 8.699], [2.673, 3.007, 12.235], [4.62, 2.615, 6.442], [8.17, 0.663, 5.772], [8.886, 5.684, 7.238], [5.356, 8.287, 11.331], [8.907, 9.448, 16.801], [7.398, 5.398, 12.775], [1.88, 10.378, 6.688], [4.259, 1.346, 12.951], [0.419, 2.792, 10.808], [1.333, 5.995, 10.048], [4.791, 5.529, 7.905], [4.228, 3.063, 13.002], [4.286, 9.471, 11.711], [1.972, 9.331, 7.921], [1.638, 6.504, 6.966], [8.376, 3.61, 11.139], [0.338, 8.023, 17.839], [7.377, 3.817, 12.482], [9.27, 1.555, 6.638], [6.573, 7.714, 5.895], [1.496, 7.4, 10.837], [0.367, 1.914, 6.36], [4.869, 4.063, 5.71], [6.464, 0.316, 12.015], [4.868, 2.918, 8.044], [9.285, 6.987, 6.356], [3.149, 9.836, 8.913], [5.901, 3.115, 12.437], [9.59, 3.572, 8.682], [6.321, 9.27, 5.422], [4.872, 0.54, 11.737], [9.541, 9.507, 8.264], [3.607, 7.351, 16.526], [3.066, 2.214, 6.122], [2.678, 5.159, 10.394], [0.346, 6.641, 5.964], [1.336, 4.634, 20.455], [4.469, 9.313, 20.535], [10.118, 8.632, 20.416], [3.083, 0.612, 23.146], [1.771, 10.2, 18.775], [8.333, 9.704, 22.667], [6.259, 1.477, 19.045], [6.582, 7.299, 24.68], [10.111, 2.962, 18.258], [3.297, 1.716, 16.985], [1.678, 3.117, 19.12], [0.538, 9.939, 16.934], [10.082, 5.86, 23.157], [3.079, 4.486, 24.631], [8.336, 3.195, 24.253], [3.206, 5.112, 21.016], [4.834, 8.447, 24.251], [10.439, 6.023, 20.905], [1.334, 6.976, 22.865], [4.831, 1.731, 22.86], [4.833, 6.978, 22.862], [3.081, 9.736, 24.614], [2.345, 9.586, 16.105], [8.228, 9.493, 20.447], [7.374, 8.585, 14.733], [1.416, 6.687, 13.422], [9.046, 3.195, 16.493], [6.42, 5.744, 20.998], [10.081, 7.298, 24.68], [3.083, 5.859, 23.157], [10.093, 3.427, 20.41], [2.861, 1.444, 18.835], [4.528, 2.763, 19.193], [8.413, 2.034, 18.927], [6.582, 5.862, 23.154], [5.045, 4.28, 20.537], [10.087, 2.046, 24.674], [5.156, 5.399, 18.807], [8.333, 8.45, 24.252], [6.267, 1.997, 17.049], [8.338, 4.454, 22.674], [1.337, 1.73, 22.855], [1.328, 9.702, 22.667], [4.65, 0.213, 19.114], [6.585, 9.742, 24.623], [10.025, 5.142, 18.328], [4.838, 9.703, 22.668], [10.088, 4.488, 24.631], [1.346, 9.579, 20.604], [3.083, 2.042, 24.68], [6.969, 0.625, 20.965], [6.404, 4.139, 15.731], [4.828, 4.452, 22.674], [4.832, 3.195, 24.255], [5.153, 9.429, 16.053], [6.583, 4.489, 24.625], [6.39, 6.976, 19.377], [4.516, 3.134, 16.505], [8.532, 2.418, 20.894], [3.479, 4.758, 17.062], [8.331, 6.979, 22.863], [10.085, 0.611, 23.147], [6.583, 2.048, 24.676], [1.333, 8.446, 24.251], [6.583, 0.613, 23.148], [3.085, 7.296, 24.683], [10.082, 9.74, 24.622], [8.334, 1.73, 22.86], [6.413, 8.509, 20.744], [2.97, 0.488, 21.023], [1.336, 3.195, 24.253], [1.333, 4.451, 22.672], [7.179, 10.041, 18.598], [7.312, 0.754, 14.848], [9.199, 7.072, 12.278], [7.578, 2.736, 15.562], [4.145, 3.215, 14.619], [7.396, 9.995, 13.508], [2.028, 0.777, 10.9], [7.107, 9.185, 16.778], [0.03, 10.402, 15.047], [6.659, 3.057, 20.509], [3.495, 6.314, 18.085], [2.793, 8.324, 20.841], [1.167, 9.35, 12.855], [6.59, 8.212, 12.35], [9.173, 9.968, 12.86], [4.553, 7.808, 19.052], [5.693, 6.358, 14.507], [10.146, 6.851, 19.079], [9.759, 0.619, 21.028], [8.351, 7.45, 19.325], [8.126, 3.079, 13.763], [2.341, 7.928, 12.658], [0.376, 1.344, 17.519], [1.877, 6.144, 19.005], [6.77, 7.466, 17.285]]}, "structure_after_r2SCAN": {"cell_angstrom": [10.5, 10.5, 30.0], "elements": "O O Si O O O O O O Si Si O Si Si Si O O O Si O O O Si O O O Si Si O O Si O O O Si O Si O O Si O O O O O Si O Si O Si Si O O Si Si Si O O O O O Si O O O O Si Si O O O O Hf Hf O Hf O O Hf O Hf O O Hf Hf O Hf O Hf O O O O O O Hf O O O O O Hf O Hf O O Hf Hf O O Hf O O O O O O O O O Hf O O O O Hf O O Hf Hf Hf O O Hf O Hf Hf O O O O O Hf O O O Ba Nb O Nb O Nb O O Nb O O O O O Ba Nb O O O Nb O O O", "tags": "1000010001111101010001000001111010010001110111011001110010010001001010101112121211112221212222111111221111212121222121221211221211112222222211221111111111111111111111111", "positions_angstrom": [[5.22, 4.614, 10.238], [2.27, 1.735, 8.507], [4.449, 5.534, 6.31], [8.019, 7.15, 5.317], [8.524, 3.012, 6.542], [10.373, 5.227, 10.592], [5.318, 6.712, 5.569], [0.569, 9.319, 8.757], [6.514, 10.289, 7.807], [2.996, 0.786, 9.635], [4.04, 5.265, 11.132], [5.77, 8.49, 9.759], [1.406, 1.953, 11.798], [3.678, 8.384, 15.558], [6.81, 8.898, 8.625], [0.484, 1.302, 12.957], [5.598, 1.404, 5.944], [8.328, 9.035, 9.26], [6.651, 0.181, 6.209], [6.735, 7.722, 7.515], [9.37, 0.597, 7.961], [3.694, 7.89, 13.958], [8.494, 4.187, 7.654], [1.124, 5.967, 8.433], [9.398, 8.479, 7.008], [2.342, 7.92, 7.286], [1.857, 1.486, 6.919], [9.727, 3.702, 10.315], [4.458, 1.115, 10.288], [4.106, 4.718, 12.624], [0.121, 10.314, 13.432], [7.057, 4.287, 8.354], [4.237, 6.911, 11.325], [2.818, 5.676, 6.216], [5.484, 4.293, 8.699], [2.578, 2.909, 12.32], [4.62, 2.615, 6.442], [8.17, 0.663, 5.772], [8.886, 5.684, 7.238], [5.275, 8.205, 11.264], [8.953, 8.944, 16.656], [7.368, 5.082, 12.895], [1.88, 10.378, 6.688], [4.184, 1.23, 12.971], [0.372, 2.728, 10.823], [1.298, 5.89, 10.04], [4.791, 5.529, 7.905], [4.166, 2.953, 12.983], [4.239, 9.394, 11.691], [1.972, 9.331, 7.921], [1.638, 6.504, 6.966], [8.321, 3.48, 11.099], [0.301, 7.418, 17.5], [7.298, 3.547, 12.439], [9.27, 1.555, 6.638], [6.573, 7.714, 5.895], [1.496, 7.287, 10.824], [0.367, 1.914, 6.36], [4.869, 4.063, 5.71], [6.423, 0.194, 12.036], [4.868, 2.918, 8.044], [9.285, 6.987, 6.356], [3.149, 9.836, 8.913], [5.78, 2.97, 12.28], [9.59, 3.572, 8.682], [6.321, 9.27, 5.422], [4.836, 0.456, 11.753], [9.541, 9.507, 8.264], [3.541, 6.923, 16.352], [3.066, 2.214, 6.122], [2.633, 5.022, 10.362], [0.346, 6.641, 5.964], [1.251, 4.112, 20.238], [4.46, 8.802, 20.273], [10.12, 8.095, 20.075], [3.018, 0.021, 22.886], [1.859, 9.506, 18.5], [8.267, 9.112, 22.407], [6.183, 0.947, 18.817], [6.516, 6.708, 24.421], [10.103, 2.418, 18.086], [3.276, 1.312, 16.668], [1.663, 2.644, 18.905], [0.543, 9.394, 16.754], [10.017, 5.268, 22.897], [3.013, 3.894, 24.371], [8.271, 2.604, 23.994], [3.144, 4.579, 20.757], [4.769, 7.855, 23.992], [10.308, 5.457, 20.679], [1.269, 6.384, 22.605], [4.766, 1.139, 22.601], [4.768, 6.387, 22.603], [3.015, 9.145, 24.354], [2.305, 9.133, 15.822], [8.211, 8.95, 20.191], [7.498, 8.169, 14.526], [1.241, 6.652, 13.444], [9.116, 2.563, 16.288], [6.342, 5.192, 20.716], [10.016, 6.707, 24.42], [3.018, 5.268, 22.898], [10.05, 2.842, 20.212], [2.723, 0.912, 18.469], [4.44, 2.297, 18.834], [8.374, 1.509, 18.703], [6.516, 5.271, 22.894], [4.964, 3.762, 20.254], [10.021, 1.454, 24.414], [5.074, 4.901, 18.507], [8.268, 7.858, 23.992], [6.2, 1.511, 16.868], [8.272, 3.863, 22.414], [1.272, 1.138, 22.595], [1.263, 9.11, 22.407], [4.568, -0.267, 18.863], [6.52, 9.15, 24.364], [10.047, 4.553, 18.127], [4.773, 9.111, 22.408], [10.022, 3.896, 24.372], [1.379, 8.984, 20.352], [3.017, 1.451, 24.421], [6.895, 0.067, 20.718], [6.498, 3.741, 15.823], [4.763, 3.86, 22.415], [4.767, 2.604, 23.996], [5.15, 8.972, 15.875], [6.518, 3.897, 24.366], [6.359, 6.445, 19.109], [4.495, 2.797, 16.511], [8.446, 1.883, 20.666], [3.241, 4.337, 16.945], [8.266, 6.387, 22.603], [10.019, 0.019, 22.888], [6.517, 1.457, 24.417], [1.268, 7.854, 23.992], [6.517, 0.022, 22.889], [3.02, 6.704, 24.423], [10.017, 9.148, 24.362], [8.269, 1.138, 22.601], [6.391, 7.968, 20.474], [2.897, -0.068, 20.766], [1.27, 2.603, 23.993], [1.268, 3.859, 22.412], [7.141, 9.552, 18.355], [7.287, 0.26, 14.859], [9.165, 6.747, 12.593], [7.536, 2.27, 15.472], [4.252, 3.164, 14.593], [7.398, 9.671, 13.366], [1.982, 0.738, 10.884], [7.14, 8.743, 16.538], [-0.024, 10.155, 14.977], [6.554, 2.506, 20.254], [3.363, 5.889, 17.916], [2.826, 7.762, 20.658], [1.262, 9.32, 12.804], [6.535, 8.067, 12.247], [9.189, 9.757, 12.738], [4.528, 7.302, 18.822], [5.629, 5.918, 14.573], [10.119, 6.31, 18.81], [9.656, 0.049, 20.77], [8.316, 6.896, 19.06], [7.956, 2.617, 13.633], [2.268, 7.784, 12.621], [0.569, 0.789, 17.518], [1.762, 5.748, 18.897], [6.746, 7.018, 17.024]]}, "run_times": ["melt and quench of 2 cells with the learned potential PET-MAD, 64 runs (169 atoms): 2,236 to 5,344 s each on 4 vCPUs (AMD EPYC, Intel Xeon).", "r²SCAN relaxation, 127 runs (169 atoms): 127 to 1,087 s each on 16 vCPUs (AMD EPYC, Intel Xeon).", "HSE06 single point, 4 runs (169 atoms): 777 to 958 s each on 16 vCPUs (Intel Xeon)."]}